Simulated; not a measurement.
{"formula": "MgSiO3", "space_group": "Pbcn", "property": "quasiparticle band gap", "method": {"name": "G₀W₀ from r²SCAN, without phonons or spin–orbit coupling", "program": "dft", "known_error": "In our tests on 11 crystals to which it gave over 7 eV, G₀W₀ from r²SCAN missed the measured band gap by 0.45 eV on average and by up to 0.9, and was too wide in all five oxides and too narrow in three of four fluorides."}, "notes": ["Excitons absorb light below this gap: by some tens of meV in a covalent semiconductor, by up to several tenths of an eV in an oxide, and by 1 to 4 eV where molecular ions or separate groups, such as NO₂⁻ or VO₄³⁻, hold them.", "The DFT code gives the quasiparticle levels, and our own scripts extrapolate them in plane waves and k-points and interpolate them onto a denser mesh of k-points.", "Coordinates of k are in the reciprocal axes of the conventional cell.", "The remaining notes are on the crystal's structure and ground state.", "A real form can lie above another if it is made at high pressure or temperature. DFT can also misrank two forms, as r²SCAN puts rutile above anatase, and hcp Co above bcc."], "caution": "Some of these results are doubtful; see the notes after them.", "values": {"band_gap_eV": 8.31, "gap_type": "direct, or nearly so", "valence_top_at": "Γ", "conduction_bottom_at": "Γ", "least_direct_gap_eV": 8.31, "numerical_error_eV": 0.1, "quasiparticle_weight_at_valence_top": 0.81, "quasiparticle_weight_at_conduction_bottom": 0.87, "gap_between_the_same_states_in_r²SCAN_eV": 5.54, "gap_between_the_same_states_with_bare_exchange_eV": 15.2}, "measured": ["Measured on MgSiO3 (enstatite, Pbca): band gap 8.8 eV (300 K, normal-incidence specular reflectance)."], "structure": {"cell": {"a": 9.264, "b": 8.726, "c": 5.318}, "sites": [["Mg", "4c", 0, 0.0962, 0.25], ["Mg", "4c", 0, 0.7372, 0.25], ["Si", "8d", 0.2078, 0.4088, 0.0663], ["O", "8d", 0.1181, 0.0939, 0.5783], ["O", "8d", 0.123, 0.2502, 0.0696], ["O", "8d", 0.1505, 0.4753, 0.79]], "relaxed_in": "r²SCAN", "starting_structure": "a measured one from the Crystallography Open Database"}, "ground_state": {"method": "r²SCAN", "program": "dft", "energy_above_hull_meV_per_atom": 6, "band_gap_eV": 5.54, "magnetic_order": "none"}, "notes_on_the_results": {"notes": ["Those differ slightly, which adds to the error of any difference between the runs, and can by itself fail a check.", "Other k-points, in another valley or along a flat band, lie so near an edge in energy that whether the gap is direct is too close to tell. Taken at face value, the valence band is 0.03 eV lower at the zone-boundary point k = (0, 0.5, 0) than at Γ.", "On 16 k-points, with the screening and the empty bands cut off at 100 eV, G₀W₀'s gap is an unconverged 7.66 eV. Extrapolating the mesh, from 8 and 16 points, changes that by 0.00 eV. Extrapolating the basis, by runs with harder PAW files and cutoffs of up to 260 eV on a coarser mesh, and by a remainder that is fitted to higher cutoffs in small cells, changes it by +0.65 eV. The numerical error is about ±0.10 eV, mostly from the basis.", "Leaving out phonons usually makes so wide a gap wider than the real one, but G₀W₀ itself can fall short here, and the two errors then partly cancel: against measured gaps with the phonons' narrowing removed, G₀W₀ from r²SCAN was 0.3 eV too narrow in MgO and 0.9 in LiF.", "The remaining notes are on the crystal's structure and ground state.", "The crystal lies 6 meV per atom above another structure of this formula, a measured one (COD 1548551) in space group P2_1/c."]}, "run_times": {"this_property": ["G₀W₀@r²SCAN quasiparticle energies with their ground state, 2 runs (40 atoms, 1,104 bands, 100 eV screening cutoff): 33 s (8 k-points) and 79 s (16 k-points) on 16 vCPUs (Intel Xeon).", "G₀W₀@r²SCAN quasiparticle energies with their ground state (40 atoms, 2 k-points, 1,104 bands, 100 eV screening cutoff): 44 s on 4 vCPUs (Intel Xeon).", "G₀W₀@r²SCAN quasiparticle energies with their ground state (40 atoms, 2 k-points, 1,178 bands, 105 eV screening cutoff): 29 min on 4 vCPUs (Intel Xeon).", "G₀W₀@r²SCAN quasiparticle energies with their ground state (40 atoms, 2 k-points, 2,197 bands, 165 eV screening cutoff): 7.1 min on 16 vCPUs (Intel Xeon).", "G₀W₀@r²SCAN quasiparticle energies with their ground state (40 atoms, 2 k-points, 4,220 bands, 260 eV screening cutoff): 13 min on 60 vCPUs (Intel Xeon).", "Together these used 18 vCPU-hours."]}}